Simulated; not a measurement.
{"title": "HF splitting its H–F bond, from starts over HfF₂ and O, on bare monoclinic HfO₂(-111) (after 2 HF)", "sort": "a cation's further halogenation", "process": "chemical etching, by neutral molecules or atoms in a vacuum, with no ions, light or solvent", "equation": "*HfF₂ + *O + HF(g) → *HfF₂–F + *O–H", "notation": "A star marks an atom that is bound to the rest of the solid, a dot a dangling bond, and (g) one molecule or atom in the gas. A cation is written with every halogen that touches it, shared ones included, and without its other anions, so that isn't its valence.", "surface": "bare monoclinic HfO₂(-111). The surface had already been through *Hf + *O + HF(g) → *Hf–F + *O–H. Then came *HfF + *O + HF(g) → *HfF–F + *O–H. Each earlier step gave the lowest such product that a search found, whatever its barrier.", "molecules": ["HF, hydrogen fluoride"], "series": [{"series": "A molecule parts over two of the surface's atoms (the etchant: HF; the proton's relay: none; the earlier steps: 2 × HF on one cation; the atoms to which its halves are drawn: a cation and O)", "what_changes": "the surface and its site", "here": "bare monoclinic HfO₂(-111); Hf and O"}, {"series": "A molecule parts over two of the surface's atoms (the etchant: HF; the proton's relay: none; the surface: bare monoclinic HfO₂(-111); the atoms to which its halves are drawn: Hf and O; the earlier steps' gas: HF)", "what_changes": "the number of earlier steps on that atom", "here": "2"}, {"series": "A molecule parts over two of the surface's atoms (the etchant: HX; the proton's relay: none; the surface: bare monoclinic HfO₂(-111); the earlier steps: 2 × HX on one Hf; the atoms to which its halves are drawn: Hf and O)", "what_changes": "the halogen X", "here": "F"}], "method": {"slab": "The slab was cut from the bulk crystal, with 3 trilayers, of which the lowest is held. Its back is bare and relaxed. For this record DFT relaxed all but the 36 held atoms of the slab's 112 (Hf₃₆H₂O₇₂F₂), in a periodic cell of 11.87 by 12.09 Å at 114° (1.31 nm²) that is 25 Å high.", "dft": "Plane-wave PAW DFT, with a cutoff of 570 eV (around which the plane waves fade out), the Γ point alone, Gaussian smearing of 0.01 eV and a dipole correction. Each gas is one molecule in a box, at the same cutoff. Structures were converged on r²SCAN+rVV10's own forces, to 0.03 eV/Å unless a doubt says otherwise, by our optimiser, in which a learned potential only chooses the next point. Each energy is then a single point with a search for lower electronic states, magnetic ones included. The values in HSE06-D3(BJ), rev-vdW-DF2, RPBE and ωB97M-V are such single points on r²SCAN+rVV10's structures, and not those methods' own minima or saddles. RPBE has no dispersion term, so can put a state that dispersion binds, as it does a large adsorbed molecule, far too high.", "search": "Paths were searched with the potential PET-MAD (PET-MAD-S 1.6, learned from r²SCAN without spin), with D3(BJ) added. From 6 choices of reacting atoms it relaxed 136 poses with the bonds half made, tried to climb from 23 of them to saddles, and drove the bonds from 26 other starts, and found 4 paths, repeats included. The choices were of these sorts: over two bonded atoms; over two atoms that aren't bonded. 2 of the lowest paths were then tried in DFT. The record gives one that runs downhill from the gas if there is one, and otherwise the lowest, preferring those without side reactions. Each saddle has a negative curvature in DFT, and was followed down on both sides. A lower path, or another reaction altogether, may exist. Any barrier between the gas and the path's start wasn't searched for in DFT. Beside those counts, a second search from 30 new starts, with another learned potential, offered DFT one further path.", "zero_point_terms": "They are harmonic, from the vibrations of 6 atoms at and around the reacting bonds, with all the others held.", "warnings": "The optimiser's points go through the program's interface for dynamics, which can warn of a trajectory's energy whenever the search jumps to an unrelated structure. A real change of electronic state at a given structure shows against its single point, and is then listed as a doubt."}, "known_errors": ["This sort of step hasn't been checked against measurements. Where 17 saddles from the same search were set against experiments, mostly for small molecules on silicon and metals, r²SCAN+rVV10's energy from the gas was off by 0.38 eV on average (70% of their mean size), and too low in 16.", "In a random 44 steps with a whole barrier, a harder search from another seed moved that by a mean 0.04 eV (3%), and lowered no highest saddle by over 0.05 eV, but in two it found only a barrier 0.3 or 0.5 eV (5 or 48%) higher. Of eight with a partial or stray path, it lowered one by 1.05 eV (75% of those barriers' mean). Of 11 with no barrier, it gave a saddle in one. ", "Energies are electronic ones, extrapolated to no smearing, with no zero-point, thermal or entropy terms and no spin–orbit coupling. They hold for this slab and coverage, and the slab's size wasn't varied for this case.", "A surface that earlier steps prepared may not be in its lowest form. "], "doubts": ["Some of these results are doubtful; see the notes after them."], "reacting_bonds": {"mechanism_searched": "The molecule's F goes to Hf. Its H is drawn towards O, but may end elsewhere.", "site_and_mechanism": "over two bonded atoms", "bonds_to_form": ["Hf88–F113"], "bonds_to_break": ["F113–H114"], "pairs_that_the_search_drew_together": ["O96–H114"], "bonds_free_to_break_or_stay": ["Hf88–O96"]}, "outcome": "No stable product was found. The atoms had to be dragged into the product's bonding, and fell out of it when they were let go. Any saddle among the states only leads to an intermediate on the way.", "values": [{"quantity": "barrier", "definition": "The step has no stable product, and so no barrier.", "eV": null}, {"quantity": "adsorption energy", "definition": "The energy of the adsorbed complex less that of the reactants apart. It's negative where the gas binds, before it reacts. Only places near the reacting sites were searched.", "eV": {"HSE06-D3(BJ)": -1.18, "rev-vdW-DF2": -1.07, "RPBE": -0.75, "ωB97M-V": -1.09}, "zero_point_term_to_add_eV": {"r²SCAN+rVV10": 0.06}}], "notes": ["No rate is given, since the barrier or the vibrations that were calculated don't support one."], "states": {"about": "All of these are r²SCAN+rVV10's, unless a key names another method. An atom's number is its place in the cell, and a bonded neighbour is any atom within about 1.3 times the sum of the covalent radii, which at a saddle can be a mere contact. Energies count from the surface before the step, with any arriving gas far away. An imaginary wavenumber is from DFT's curvature along a direction that the optimiser's model gave, so its size is a lower limit. Stiff vibrations are the harmonic ones above 1300 cm⁻¹, of the atoms around the reacting bonds alone. A slab's gap and edges are those of the whole thin slab at its k-points, surface states and underside included, so they aren't the material's own. Where a molecule has no bound empty level, its LUMO is a state of its box. The dipole is the whole cell's, and is positive where its positive end is on top.", "in_order": [{"state": "the surface before the step", "is": "a minimum", "lengths_Å": {"Hf88–O96": 2.08}, "bonded_neighbours_Å": {"Hf88": "F109 2.00, F111 2.26, O96 2.08, O86 2.10, O77 2.18, O79 2.19, O101 2.37, O67 2.41", "O96": "Hf99 2.04, Hf88 2.08, Hf93 2.12"}, "bader_charges_e": {"Hf88": 2.78, "O96": -1.33}, "gap_eV": {"r²SCAN+rVV10": 4.52, "HSE06-D3(BJ)": 5.64}, "band_edges_from_the_vacuum_eV": {"r²SCAN+rVV10": {"highest_filled": -6.88, "lowest_empty": -2.36}, "HSE06-D3(BJ)": {"highest_filled": -7.58, "lowest_empty": -1.93}}, "dipole_e_Å": -0.02}, {"state": "the arriving gas", "is": "a molecule of HF", "lengths_Å": {"F113–H114": 0.92}, "stiff_vibrations_per_cm": [4095], "bonded_neighbours_Å": {"F113": "H114 0.92", "H114": "F113 0.92"}, "bader_charges_e": {"F113": -0.72, "H114": 0.72}, "homo_lumo_gap_eV": {"r²SCAN+rVV10": 9.73, "HSE06-D3(BJ)": 10.74}}, {"state": "the adsorbed complex", "is": "a minimum off the path, the lowest that was found with the gas whole, which may lie at another site", "lengths_Å": {"F113–H114": 1.04, "F113–Hf93": 2.2, "H114–F109": 1.28}, "stiff_vibrations_per_cm": [2050], "bonded_neighbours_Å": {"Hf93": "O72 2.07, O86 2.10, O105 2.10, O96 2.17, O81 2.21, O100 2.25, F113 2.20", "F109": "Hf88 2.07", "F113": "H114 1.04, Hf93 2.20", "H114": "F113 1.04"}, "bader_charges_e": {"Hf93": 2.75, "F109": -0.76, "F113": -0.77, "H114": 0.74, "sum over the atoms from the gas": -0.02}, "gap_eV": {"r²SCAN+rVV10": 4.53, "HSE06-D3(BJ)": 5.67}, "dipole_e_Å": -0.17, "other_bonds_since_the_reactants": "Hf93–F113 formed, and Hf88–F111 parted"}, {"state": "the path's start", "is": "a minimum", "energy_eV": -1.05, "lengths_Å": {"Hf88–F113": 3.44, "F113–H114": 1.03, "O96–H114": 2.52, "Hf88–O96": 2.1}, "other_bonds_since_the_reactants": "Hf93–F113 formed"}, {"state": "the saddle", "is": "a saddle", "energy_eV": -0.56, "lengths_Å": {"Hf88–F113": 3.37, "F113–H114": 1.08, "O96–H114": 1.35, "Hf88–O96": 2.11}, "angles_deg": {"H114–F113–Hf88": 40, "O96–Hf88–F113": 43}, "imaginary_wavenumber_per_cm": 319, "stiff_vibrations_per_cm": [1829], "bonded_neighbours_Å": {"Hf88": "F109 2.04, F111 2.18, O96 2.11, O86 2.13, O77 2.17, O79 2.18, O101 2.36, O67 2.36", "O96": "Hf88 2.11, Hf99 2.11, Hf93 2.23", "F113": "H114 1.08, Hf93 2.21", "H114": "F113 1.08"}, "bader_charges_e": {"Hf88": 2.78, "O96": -1.34, "F113": -0.74, "H114": 0.67, "sum over the atoms from the gas": -0.07}, "gap_eV": {"r²SCAN+rVV10": 4.52, "HSE06-D3(BJ)": 5.66}, "dipole_e_Å": -0.15, "other_bonds_since_the_reactants": "Hf93–F113 formed"}, {"state": "intermediate 1", "is": "a minimum", "energy_eV": -0.97, "lengths_Å": {"Hf88–F113": 3.73, "F113–H114": 2.08, "O96–H114": 0.98, "Hf88–O96": 2.18}, "other_bonds_since_the_reactants": "Hf93–F113 formed"}, {"state": "the path's end", "is": "no minimum, but the point to which the atoms were dragged", "energy_eV": -0.28, "lengths_Å": {"Hf88–F113": 2.67, "F113–H114": 2.01, "O96–H114": 0.98, "Hf88–O96": 2.14}, "other_bonds_since_the_reactants": "Hf93–F113 formed"}]}, "structures": {"about": "Positions in Å of the reacting groups and the atoms that hold them, with the vacuum along +z. The minima and saddles are r²SCAN+rVV10's. The slab is periodic in its plane, so two bonded atoms may be printed a cell apart.", "the path's start": "Hf88 2.01 5.70 13.62; Hf93 -1.16 6.87 13.67; O96 0.00 5.08 13.53; Hf99 -1.29 3.53 13.76; F113 -0.49 6.67 15.78; H114 0.37 6.09 15.81", "the saddle": "Hf88 2.04 5.72 13.63; Hf93 -1.21 6.98 13.66; O96 0.03 5.14 13.91; Hf99 -1.30 3.50 13.78; F113 -0.49 6.53 15.70; H114 -0.13 5.69 15.13"}, "notes_on_the_results": {"doubts": ["Another proposed path, which might be lower, came to nothing in DFT. It reacted in another way first."]}, "run_times": ["search for the lowest product with the learned potential PET-MAD and D3(BJ), 3 runs (110 to 114 atoms): 292 to 527 s each on 16 vCPUs (AMD EPYC, Intel Xeon).", "r²SCAN+rVV10 relaxation, with the learned potential PET-MAD choosing the steps, 11 runs (108 to 114 atoms): 45 to 214 s each on 16 vCPUs (AMD EPYC).", "r²SCAN+rVV10 single point, with a search for lower electronic states, 15 runs (108 to 114 atoms): 79 to 203 s each on 16 vCPUs (AMD EPYC).", "r²SCAN+rVV10 relaxation of a molecule in the DFT code, with the learned potential PET-MAD choosing the steps (2 atoms): 11 s on 8 vCPUs (AMD EPYC).", "r²SCAN+rVV10 single point of a molecule in the DFT code, with a search for lower electronic states (2 atoms): 17 s on 8 vCPUs (AMD EPYC).", "relaxations with the learned potential PET-MAD and D3(BJ) (112 atoms): 347 s on 8 vCPUs (AMD EPYC).", "search for the step's paths with the learned potential PET-MAD and D3(BJ) (114 atoms): 5,699 s on 16 vCPUs (AMD EPYC).", "starts for a second search with the learned potential PET-MAD and D3(BJ) (114 atoms): 391 s on 8 vCPUs (AMD EPYC).", "searches for saddles and their ends with a learned potential, and not DFT (114 atoms): 77 s on one shared H100.", "single points on a second search's paths with the learned potential PET-MAD and D3(BJ) (114 atoms): 84 s on 4 vCPUs (AMD EPYC).", "r²SCAN+rVV10 search for saddles and their ends in the DFT code, with the learned potential PET-MAD choosing the steps (114 atoms): 3,027 s on 16 vCPUs (AMD EPYC).", "rev-vdW-DF2 single point of a molecule in the DFT code, with a search for lower electronic states (2 atoms): 9 s on 8 vCPUs (AMD EPYC).", "RPBE single point of a molecule in the DFT code, with a search for lower electronic states (2 atoms): 6 s on 8 vCPUs (AMD EPYC).", "HSE06-D3(BJ) single point of a molecule in the DFT code, with a search for lower electronic states (2 atoms): 12 s on 8 vCPUs (AMD EPYC).", "ωB97M-V single point of a molecule in the DFT code, with a search for lower electronic states (2 atoms): 30 s on 8 vCPUs (AMD EPYC).", "rev-vdW-DF2 single point, with a search for lower electronic states (112 atoms): 84 s on 16 vCPUs (AMD EPYC).", "RPBE single point, with a search for lower electronic states (112 atoms): 73 s on 16 vCPUs (AMD EPYC).", "HSE06-D3(BJ) single point, with a search for lower electronic states (112 atoms): 19 s on one H200.", "ωB97M-V single point, with a search for lower electronic states (112 atoms): 52 s on one H200.", "rev-vdW-DF2 single points on 2 structures in the DFT code, with a search for lower electronic states (114 atoms): 155 s on 16 vCPUs (AMD EPYC).", "RPBE single points on 2 structures in the DFT code, with a search for lower electronic states (114 atoms): 136 s on 16 vCPUs (Intel Xeon).", "HSE06-D3(BJ) single points on 2 structures in the DFT code, with a search for lower electronic states (114 atoms): 45 s on one H100.", "ωB97M-V single points on 2 structures in the DFT code, with a search for lower electronic states (114 atoms): 98 s on one H200.", "r²SCAN+rVV10 force constants by finite differences in the DFT code, 3 runs (112 to 114 atoms): 336 to 602 s each on 16 vCPUs (AMD EPYC).", "r²SCAN+rVV10 force constants by finite differences in the DFT code (2 atoms): 25 s on 8 vCPUs (AMD EPYC)."]}